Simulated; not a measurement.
{"formula": "Bi4Se3S3", "space_group": "Pmc2_1", "property": "Seebeck coefficient against doping and temperature", "of": {"carriers": "electrons"}, "method": {"name": "Boltzmann equation at a constant relaxation time, on r²SCAN's bands with spin–orbit coupling and without rVV10", "program": "The DFT code and BoltzTraP2 26.3.1", "known_error": "In our tests on 18 doped crystals with gaps under 1 eV in r²SCAN, it missed 76 measured coefficients by 24 μV/K in the median, and nine in ten by under 100. Our checks add no k-points between the lines that a note describes, so a value can occasionally be off by several times what they show, above all where many bands cross near an edge, as in a supercell."}, "notes": ["Each mass is that of one parabolic band with as many electrons and the same conductivity or Seebeck coefficient. Those are of the electrons alone, and count the undoped crystal's own among them.", "The values without an axis are for grains of all orientations side by side.", "While one sign of carrier conducts, the coefficient depends on how the relaxation time changes with energy, and not on its length. The second set of values has scattering in proportion to the density of states, which in doped crystals missed measurements by more, nearly always falling short, and sometimes had the wrong sign.", "The highest power factor is sought among the dopings of 10¹⁷ to 10²¹ per cm³ that give the coefficient the carriers' own sign, and leave the Fermi level within 0.5 eV of the gap.", "Doping only moves the Fermi level in the static crystal's bands, which is crude at 10²¹ per cm³. Phonon drag and polarons are left out, and whether the crystal can be so doped or so heated isn't calculated.", "The remaining notes are on the crystal's structure and ground state.", "Without spin–orbit coupling, the gap in r²SCAN+rVV10 of a compound of Pb, Bi or Po can be far wider than the real one, as it is in PbTe and Bi₂Te₃.", "With spin–orbit coupling a gap in r²SCAN+rVV10 is usually too narrow, so it needn't be nearer the real one than the gap without."], "caution": "Some of these results are doubtful; see the notes after them.", "values": {"net_doping_per_cm3": [1e+18, 1e+19, 1e+20, 1e+21], "seebeck_coefficient_microvolt_per_K": {"300 K": [-503, -307, -124, -25], "600 K": [-578, -381, -188, -52], "900 K": [-419, -424, -234, -80]}, "seebeck_coefficient_with_scattering_by_density_of_states_microvolt_per_K": {"300 K": [-445, -256, -97, 6], "600 K": [-535, -338, -148, -6], "900 K": [-457, -378, -186, -26]}, "seebeck_coefficient_by_axis_microvolt_per_K": {"a": {"300 K": [-518, -322, -144, -31], "600 K": [-604, -406, -214, -61], "900 K": [-440, -448, -258, -89]}, "b": {"300 K": [-491, -296, -113, -41], "600 K": [-567, -370, -178, -72], "900 K": [-350, -418, -233, -95]}, "c": {"300 K": [-499, -302, -113, 17], "600 K": [-558, -360, -163, 6], "900 K": [-452, -392, -198, -29]}}, "conductivity_over_relaxation_time_1e18_per_ohm_m_s": {"300 K": [0.042, 0.42, 3.8, 19], "600 K": [0.035, 0.35, 3.3, 19], "900 K": [0.049, 0.29, 2.7, 18]}, "conductivity_over_relaxation_time_by_axis_1e18_per_ohm_m_s": {"a": {"300 K": [0.042, 0.42, 4.2, 34], "600 K": [0.041, 0.41, 4.1, 32], "900 K": [0.065, 0.39, 3.8, 30]}, "b": {"300 K": [0.037, 0.36, 3.1, 14], "600 K": [0.027, 0.27, 2.4, 14], "900 K": [0.039, 0.22, 2.0, 14]}, "c": {"300 K": [0.049, 0.48, 4.3, 9.9], "600 K": [0.037, 0.36, 3.2, 9.7], "900 K": [0.043, 0.27, 2.4, 9.2]}}, "undoped_seebeck_coefficient_microvolt_per_K": {"600 K": -266, "900 K": -218}, "undoped_seebeck_coefficient_with_scattering_by_density_of_states_microvolt_per_K": {"600 K": -418, "900 K": -358}, "undoped_seebeck_coefficient_by_axis_microvolt_per_K": {"a": {"600 K": -246, "900 K": -232}, "b": {"600 K": -93, "900 K": -97}, "c": {"600 K": -471, "900 K": -324}}, "undoped_conductivity_over_relaxation_time_1e18_per_ohm_m_s": {"600 K": 0.0012, "900 K": 0.035}, "undoped_conductivity_over_relaxation_time_by_axis_1e18_per_ohm_m_s": {"a": {"600 K": 0.0015, "900 K": 0.047}, "b": {"600 K": 0.0011, "900 K": 0.03}, "c": {"600 K": 0.0011, "900 K": 0.029}}, "undoped_carriers_of_each_sign_per_cm3": {"600 K": 2.2e+16, "900 K": 8.4e+17}, "fermi_level_above_the_conduction_band_bottom_eV": {"300 K": [-0.08, -0.02, 0.06, 0.29], "600 K": [-0.23, -0.11, 0.03, 0.28], "900 K": [-0.37, -0.22, -0.02, 0.26]}, "conductivity_mass_in_electron_masses": {"300 K": [0.66, 0.67, 0.74, 1.5], "600 K": [0.8, 0.81, 0.86, 1.5], "900 K": [0.97, 0.98, 1.0, 1.6]}, "seebeck_mass_in_electron_masses": {"300 K": [1.1, 1.1, 1.0, 0.84], "600 K": [0.97, 0.97, 0.93, 0.88], "900 K": [0.94, 0.94, 0.92, 0.93]}, "highest_power_factor_over_relaxation_time_1e10_W_per_m_K2_s": {"300 K": 6.3, "600 K": 12, "900 K": 17}, "doping_at_that_power_factor_per_cm3": {"300 K": 6e+19, "600 K": 1e+20, "900 K": 2e+20}, "seebeck_coefficient_at_that_power_factor_microvolt_per_K": {"300 K": -161, "600 K": -173, "900 K": -174}, "gap_of_these_bands_eV": 0.88}, "structure": {"cell": {"a": 4.062, "b": 11.312, "c": 11.572}, "sites": [["Bi", "2a", 0, 0.0877, 0], ["Bi", "2a", 0, 0.2911, 0.3265], ["Bi", "2b", 0.5, 0.2114, 0.6505], ["Bi", "2b", 0.5, 0.4215, 0.9702], ["Se", "2a", 0, 0.0469, 0.7099], ["Se", "2a", 0, 0.3846, 0.5433], ["Se", "2b", 0.5, 0.1177, 0.4337], ["S", "2a", 0, 0.3075, 0.8651], ["S", "2b", 0.5, 0.1991, 0.1063], ["S", "2b", 0.5, 0.4456, 0.2738]], "relaxed_in": "r²SCAN+rVV10", "starting_structure": "a calculated one from the Materials Project"}, "ground_state": {"method": "r²SCAN+rVV10", "program": "dft", "energy_above_hull_meV_per_atom": 11, "magnetic_order": "none"}, "notes_on_the_results": {"notes": ["The undoped crystal's own electrons and holes change the coefficient by 10 μV/K or more up to 10¹⁸ per cm³ at 900 K, and the second set's often at heavier doping and lower temperature too. Those values hang on the gap, and on giving electrons and holes the same relaxation time. r²SCAN usually makes a gap too narrow. HSE06 gives these bands a gap of 1.11 eV.", "The bands have a gap of 0.88 eV, against a gap of 1.41 eV without spin–orbit coupling.", "Within 0.3 eV of their bottom, the conduction bands have minima at a point near k = (0.09, 0, 0) (2 valleys, in one spin–orbit branch) and at a point near k = (0, 0.19, 0) (2 valleys, 0.01 eV higher). Here k is in the reciprocal axes of the conventional cell. Valleys with a barrier of under 15 meV between them count as one. Where the coupling parts the spins, a valley that is named for a point may lie beside it. Where two bands cross, the interpolation can make the crossing look like a valley.", "The sums count the calculated bands' states within 1.2 eV of the band edges, with BoltzTraP2's limit on the Fermi function's argument (fd._FD_XMAX) set to 60. For the second set, our script finds the mean squared velocity at each energy in bins of 0.005 meV, on up to eight randomly shifted k-meshes.", "BoltzTraP2 interpolated the bands from 666 k-points that symmetry leaves distinct, and misses further points near the edges by about 2 meV. The crystal's lattice planes lie up to 11.6 Å apart, so each k-point near a band edge was put on a line of 16 across the zone, at right angles to those planes. As a check, the sums were repeated with lines of half as many, and with a Fourier series that is smoother from one line to the next, each time with other random shifts. That changes the given tables of Seebeck coefficients and conductivities by 2% or less, with a coefficient's size taken as at least 86 μV/K and at most 500.", "The undoped values hang on the gap, and the coefficient above all on the assumption that electrons and holes have the same relaxation time. At 600 K they hold only for a perfect crystal, since a real one's defects can outnumber so few carriers. At 300 K so few carriers cross the gap that they aren't given."]}, "run_times": {"this_property": ["r²SCAN single point, 2 runs (20 atoms): 25 s (20 k-points) and 49 s (84 k-points) on 4 vCPUs (AMD EPYC).", "r²SCAN single point with band energies, 2 runs (20 atoms, 20 k-points): 19 s (bands at 18 k-points) and 28 s (bands at 59 k-points) on 16 vCPUs (AMD EPYC).", "r²SCAN single point with band energies (20 atoms, 20 k-points, bands at 7 k-points): 31 s on 4 vCPUs (AMD EPYC).", "r²SCAN+SOC single point with band energies, 3 runs (20 atoms, 20 k-points): from 65 s (bands at 24 k-points) to 4.2 min (bands at 80 k-points) on 16 vCPUs, summing to 7.8 min.", "r²SCAN+SOC single point with band energies, 4 runs (20 atoms, 20 k-points): from 4.7 min to 9.6 min (both of those: bands at 126 k-points) on 16 vCPUs (Intel Xeon), summing to 24 min.", "BoltzTraP2, band interpolation and Boltzmann transport, 3 runs (20 atoms, 40 bands): from 20 s to 35 s (both of those: 666 irreducible k-points) on 4 vCPUs (AMD EPYC), summing to 76 s.", "BoltzTraP2, band interpolation and search for valleys (20 atoms, 40 bands, 167 irreducible k-points): 2 s on 4 vCPUs (Intel Xeon).", "Together these used 8.9 vCPU-hours."]}}